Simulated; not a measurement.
{"formula": "LiBiSeS", "space_group": "R3m", "property": "Bader charges", "method": {"name": "r²SCAN, with Bader's analysis of the density", "program": "our DFT code", "known_error": "In our tests on over 100 crystals, our DFT code's and VASP's mean charges of an element differed by 0.01 e in the median, and by about 0.3 e at most, in perchlorates, where our DFT code's match a calculation with all the electrons."}, "notes": ["A Bader charge is not an oxidation state: in a salt it's usually smaller, and in an alloy it also counts how the atoms share the space.", "Our own script averages the atoms' charges, and gives any maximum of the density on a bond between two like atoms of a non-metal or metalloid to those atoms.", "The values leave out spin–orbit coupling.", "The remaining notes are on the crystal's structure and ground state.", "Without spin–orbit coupling, the gap in r²SCAN of a compound of Pb, Bi or Po can be far wider than the real one, as it is in PbTe and Bi₂Te₃.", "With spin–orbit coupling a gap in r²SCAN is usually too narrow, so it needn't be nearer the real one than the gap without."], "structure": {"cell": {"a": 4.038, "c": 19.473}, "sites": [["Li", "3a", 0, 0, 0], ["Bi", "3a", 0, 0, 0.4891], ["Se", "3a", 0, 0, 0.2453], ["S", "3a", 0, 0, 0.7372]], "relaxed_in": "r²SCAN", "starting_structure": "a calculated one from the Open Quantum Materials Database"}, "values": {"mean_charges_e": {"Li": 0.91, "Bi": 1.27, "Se": -1.0, "S": -1.18}, "mean_basin_volumes_Å3": {"Li": 4.1, "Bi": 22.2, "Se": 34.1, "S": 31.2}}, "ground_state": {"method": "r²SCAN", "program": "our DFT code", "energy_above_hull_meV_per_atom": 10, "magnetic_order": "none"}, "run_times": {"this_property": ["Our DFT code, r²SCAN single point with Bader charges (4 atoms, 500 k-points): 11 s on 4 vCPUs (Intel Xeon)."]}}